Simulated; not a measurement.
{"formula": "Ba4Zr3O10", "space_group": "I4/mmm", "property": "point defect", "of": {"defect": "Zr vacancy", "site": ["Zr", "4e", 0, 0, 0.1399]}, "method": {"name": "r²SCAN supercell at one k-point, searched from several starting structures in PBEsol, corrected for its size, and set against HSE06's band edges", "program": "VASP 6.6.1, with our DFT code for the band edges and the permittivity, and pydefect 0.10.1 for the correction", "known_error": "This sort of defect wasn't checked systematically, but donors' levels deeper than 0.1 eV were 0.4 eV from measured ones on average, and anion vacancies' 0.6 eV, and localised holes were up to 0.8 eV too deep; formation energies were 0.5 eV off for Schottky and Frenkel pairs, nearly all in halides, and a like calculation of neutral oxygen vacancies was 0.8 eV off."}, "notes": ["The remaining notes are on the crystal's structure and ground state.", "The gap in r²SCAN is typically 20 to 30% too narrow, by our tests."], "caution": "Some of these results are doubtful; see the notes after them.", "structure": {"cell": {"a": 4.204, "c": 30.258}, "sites": [["Ba", "4e", 0, 0, 0.2963], ["Ba", "4e", 0, 0, 0.4311], ["Zr", "2a", 0, 0, 0], ["Zr", "4e", 0, 0, 0.1399], ["O", "4c", 0, 0.5, 0], ["O", "4e", 0, 0, 0.0695], ["O", "4e", 0, 0, 0.2089], ["O", "8g", 0, 0.5, 0.139]], "relaxed_in": "r²SCAN", "starting_structure": "a calculated one from the Alexandria database"}, "values": {"host_band_gap_eV": 4.69, "stable_charges": [0, -2, -3, -4], "further_charges_may_be_stable": true, "transition_levels": [{"charges": "0/-2", "above_valence_band_eV": 1.4, "below_conduction_band_eV": 3.29}, {"charges": "-2/-3", "above_valence_band_eV": null, "below_conduction_band_eV": null}, {"charges": "-3/-4", "above_valence_band_eV": 1.88, "below_conduction_band_eV": 2.8, "kind": "hole localised at the defect"}], "formation_energy_with_fermi_level_at_valence_band_top_eV": {"0": 5.59, "-1": 7.09, "-2": 8.39, "-3": 9.89, "-4": 11.77}, "formation_energy_with_fermi_level_in_mid_gap_eV": 2.4, "growth_for_these_energies": {"favours_the_defect": "most", "chemical_potentials_from_elements_at_0_K_eV": {"Zr": -10.08}, "in_equilibrium_with": ["O₂ gas at 1000 K and 1 bar", "solid Ba₃Zr₂O₇ from the Materials Project"]}, "opposite_growth": {"chemical_potentials_from_elements_at_0_K_eV": {"Zr": -0.82}, "in_equilibrium_with": ["elemental Ba", "solid BaZrO₃ from the Materials Project"], "adds_to_formation_energy_eV": 9.26}, "unpaired_electrons": {"0": 0, "-2": 0, "-3": 1, "-4": 0}, "capture_of_a_carrier": {"charge_before": -3, "captures": "electron", "zero_phonon_line_eV": 2.8, "relaxation_energy_eV": 0.83, "mean_phonon_energy_meV": 38, "huang_rhys_factor": 21.7, "classical_barrier_to_nonradiative_capture_eV": 1.16, "emission_peak_if_radiative_eV": 1.97, "emission_width_at_300_K_eV": 0.53}}, "ground_state": {"method": "r²SCAN", "program": "our DFT code", "energy_above_hull_meV_per_atom": 0, "magnetic_order": "none"}, "notes_on_the_results": {"notes": ["Charges from +2 to −4 were calculated, in a supercell of 85 atoms whose images lie 9.4 Å apart. There, at one mean-value k-point, away from Γ, VASP relaxed 56 defect structures with PBEsol, and then, with r²SCAN, the best at each charge that the defect held. A relaxation stops, often at its first step in the second functional, once it is predicted to gain under 4 meV more in the first or 8 meV in the second, and that gain is counted. One that runs out of steps may have up to 50 meV left. The size correction (after Kumagai and Oba) uses a static permittivity of 28 to 47 by axis. Of two sites it is on the one that is lowest at a charge of −4, by 0.16 eV in PBEsol. Its other charges were started only there, and on another site its levels may differ.", "Aligned by the mean electrostatic potential, HSE06's valence-band top lies 0.72 eV below r²SCAN's, and its conduction-band bottom 0.28 eV above r²SCAN's, whose gap is 3.69 eV with the supercell's settings. Unless it is said below, a deep level stays put while those edges move, so its depth changes by that edge's shift.", "The level (0/−2) takes more than one electron at once (negative U), and there the charge −1 lies 0.11 eV higher. The level (−2/−3) isn't settled, since if the localised hole comes out too deep, it comes out too near the valence band. The crossing (−2/−4) doesn't depend on that, and lies 1.69 eV above the valence-band top. At the level (−3/−4) the hole is localised on a single O (one with 5 Ba neighbours). Its energy is taken from the orbital that it empties, in the distorted cell with that orbital filled, since r²SCAN would spread it out, and moves with the valence-band top from r²SCAN to HSE06.", "At a charge of −4, its 6 nearest O (at first 2.09 to 2.13 Å away) move by 0.2 to 0.4 Å outwards. At a charge of −2, one O atom nearby moves 2.9 Å, and then has 1 O at 1.46 Å. At a charge of 0, one O atom nearby moves 1.9 Å, into the empty site, and then has 2 O at 1.48 Å. At a charge of +2, one O atom nearby moves 1.4 Å towards the site, and then has 1 O at 1.40 Å, while one other O atom moves 1.3 Å towards the site, and 4 atoms have between them formed 2 O–O bonds of 1.39 Å. At a charge of −3 the defect has the localised hole. 80% of its orbital is on one O, with 12% on one Ba nearby. The O's 5 bonds to Ba, of 2.42 to 2.74 Å, lengthen by between 0.02 and 0.16 Å.", "At a charge of −3 the defect can capture an electron from the conduction-band bottom, which frees 2.80 eV. The atoms then move, by 4.4 amu^½ Å in mass-weighted distance, and give 0.83 eV to phonons, so the emission peaks at 1.97 eV. Of that relaxation, 0.23 eV is the correction for the cell's size, mostly for the ions' polarisation beyond it. The motion and its forces are only those within the cell. By the forces that set off that motion, the phonons' mean energy is 38 meV, and so the Huang–Rhys factor is 22. That makes the band 0.42 eV wide at half its height in the cold, and 0.53 eV at 300 K. The two states' parabolas cross 1.2 eV up, which is the classical barrier to capture without light. Any error in HSE06's gap passes into these energies. Stiff modes rule the phonons' mean energy, so the Huang–Rhys factor is a lower bound. In our tests in GaN, this method's emission peaks were 0.15 to 0.9 eV too low.", "At a charge of −2 at least one starting structure didn't settle, or rearranged the whole cell, and is left out. At a charge of −2 or above, the vacancy's holes can bond the anions around it in many ways. So further starting structures brought those anions together, or moved one towards the empty site. The most promising new structures, if any, were also relaxed in r²SCAN, and count where it finds them clearly lower. A still lower one isn't ruled out.", "These further numbers aren't settled. A state at a charge of +1 isn't counted, since this method can't put a further, loosely held hole on the same footing as the trapped first one. If it is counted, then by r²SCAN's own states, at +2, +1, 0, −1, −2, −3 and −4, without the trapped one, the metastable (+2/+1) lies 1.07 eV above the valence-band top.", "At a charge of +2, but for the move of the valence-band top to HSE06's, holes are bound hardly more deeply than in the perfect crystal, if at all, and may lie on the host. So that charge isn't counted. By this method a hole also traps itself in the perfect crystal, by 0.51 eV, so no more than the rest of its depth binds it to the defect. Whether a charge more positive than 0 is stable isn't known, since that turns on an energy that this method can't give.", "These numbers aren't settled, and are only for information. With the Fermi level at the valence-band top, the formation energy came out at 3.59 eV at a charge of +2. Counted from the valence-band top, the runs put the level (+2/0) at 1.00 eV and the level (−2/−3) at 1.50 eV.", "O₂ is taken as no richer than at 1000 K and 1 bar, and all else is at 0 K. With the Fermi level less than 1.74 eV below the conduction-band bottom its energy is below zero, so it would form until it had pushed the Fermi level back.", "The size correction reaches 1.5 eV, so the energy at a charge of −4 is less sure. The charge −3 is stable by only 0.19 eV, which is within this method's error, so it may not be stable at all. Only the nearest neighbours are listed, so longer bonds may be left out. HSE06 often makes so wide a gap too narrow, by a few tenths of an eV or, in the widest, by over 2 eV, so levels may lie further from one edge or both than is given, and one just inside the true gap may be missed. The edges' error also passes into the formation energies of charged states, and of those with a shallow or localised carrier."]}, "run_times": {"this_property": ["Our DFT code, r²SCAN single point (17 atoms, 49 k-points): 16 s on 4 vCPUs (Intel Xeon Platinum 8124M).", "Our DFT code, HSE06 single point with band energies (17 atoms, 25 k-points, bands at 3 k-points): 31 s on 16 vCPUs (AMD EPYC).", "Our DFT code, r²SCAN single point with band energies (17 atoms, 81 k-points, bands at 4 k-points): 5 s on 16 vCPUs (AMD EPYC).", "Our DFT code, r²SCAN DFPT Γ-point phonons, permittivity and Born charges with their ground state (17 atoms, 49 k-points, further k-points of its own for the field's response): 30 s on 16 vCPUs (AMD EPYC).", "pydefect, finite-size charge corrections, 52 runs: 2 to 7 s each on 4 vCPUs, summing to 2.4 min.", "Its runs, timed or not, include those on the perfect crystal, and any on an element, but not those behind its hull of competing phases."]}}